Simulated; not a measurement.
{"formula": "AgSnSeF", "space_group": "P4/nmm", "property": "Seebeck coefficient against doping and temperature", "of": {"carriers": "holes"}, "method": {"name": "Boltzmann equation at a constant relaxation time, on r²SCAN's bands with spin–orbit coupling", "program": "The DFT code and BoltzTraP2 26.3.1", "known_error": "In our only tests with gaps over 1 eV in r²SCAN, on three oxides and TiCoSb, whose gaps reach 2.2 eV, it fell short of all 14 measured coefficients, typically by a third. Our checks add no k-points between the lines that a note describes, so a value can occasionally be off by several times what they show, above all where many bands cross near an edge, as in a supercell."}, "notes": ["Each mass is that of one parabolic band with as many holes and the same conductivity or Seebeck coefficient. Those are of the holes alone, and count the undoped crystal's own among them.", "While one sign of carrier conducts, the coefficient depends on how the relaxation time changes with energy, and not on its length. The second set of values has scattering in proportion to the density of states, which in doped crystals missed measurements by more, nearly always falling short, and sometimes had the wrong sign.", "The highest power factor is sought among the dopings of 10¹⁷ to 10²¹ per cm³ that give the coefficient the carriers' own sign, and leave the Fermi level within 0.5 eV of the gap.", "Doping only moves the Fermi level in the static crystal's bands, which is crude at 10²¹ per cm³. Phonon drag and polarons are left out, and whether the crystal can be so doped or so heated isn't calculated.", "The remaining notes are on the crystal's structure and ground state.", "r²SCAN puts Cu's and Ag's filled d levels too high, so such a compound's gap is typically 0.6 to 1.1 eV too narrow, and can close."], "caution": "Some of these results are doubtful; see the notes after them.", "structure": {"origin_choice": 2, "cell": {"a": 4.059, "c": 9.476}, "sites": [["Ag", "2a", 0.75, 0.25, 0], ["Sn", "2c", 0.25, 0.25, 0.3452], ["Se", "2c", 0.25, 0.25, 0.7984], ["F", "2b", 0.75, 0.25, 0.5]], "relaxed_in": "r²SCAN", "starting_structure": "a calculated one from the Open Quantum Materials Database"}, "values": {"net_doping_per_cm3": [1e+18, 1e+19, 1e+20, 1e+21], "seebeck_coefficient_microvolt_per_K": {"300 K": [651, 453, 254, 71], "600 K": [710, 511, 313, 117], "900 K": [667, 541, 344, 145]}, "seebeck_coefficient_with_scattering_by_density_of_states_microvolt_per_K": {"300 K": [648, 449, 251, 66], "600 K": [703, 505, 306, 110], "900 K": [629, 535, 338, 140]}, "seebeck_coefficient_by_axis_microvolt_per_K": {"a": {"300 K": [651, 453, 255, 71], "600 K": [710, 511, 313, 118], "900 K": [676, 542, 344, 145]}, "c": {"300 K": [639, 441, 243, 64], "600 K": [701, 502, 304, 114], "900 K": [-43, 523, 340, 145]}}, "conductivity_over_relaxation_time_1e18_per_ohm_m_s": {"300 K": [0.049, 0.49, 4.9, 47], "600 K": [0.047, 0.47, 4.7, 45], "900 K": [0.048, 0.44, 4.4, 42]}, "conductivity_over_relaxation_time_by_axis_1e18_per_ohm_m_s": {"a": {"300 K": [0.073, 0.73, 7.2, 69], "600 K": [0.07, 0.7, 6.9, 66], "900 K": [0.071, 0.66, 6.6, 62]}, "c": {"300 K": [0.0013, 0.013, 0.13, 1.1], "600 K": [0.0012, 0.012, 0.11, 1.0], "900 K": [0.002, 0.011, 0.11, 0.97]}}, "undoped_seebeck_coefficient_microvolt_per_K": {"600 K": -61, "900 K": -64}, "undoped_seebeck_coefficient_with_scattering_by_density_of_states_microvolt_per_K": {"600 K": -489, "900 K": -196}, "undoped_seebeck_coefficient_by_axis_microvolt_per_K": {"a": {"600 K": 31, "900 K": 4}, "c": {"600 K": -1102, "900 K": -809}}, "undoped_conductivity_over_relaxation_time_1e18_per_ohm_m_s": {"600 K": 0.00021, "900 K": 0.019}, "undoped_conductivity_over_relaxation_time_by_axis_1e18_per_ohm_m_s": {"a": {"600 K": 0.00029, "900 K": 0.026}, "c": {"600 K": 5.1e-05, "900 K": 0.0048}}, "undoped_carriers_of_each_sign_per_cm3": {"600 K": 2100000000000000.0, "900 K": 2e+17}, "fermi_level_below_the_valence_band_top_eV": {"300 K": [-0.14, -0.08, -0.02, 0.1], "600 K": [-0.32, -0.2, -0.08, 0.09], "900 K": [-0.52, -0.34, -0.16, 0.07]}, "conductivity_mass_in_electron_masses": {"300 K": [0.58, 0.58, 0.58, 0.6], "600 K": [0.6, 0.6, 0.6, 0.63], "900 K": [0.63, 0.64, 0.64, 0.67]}, "seebeck_mass_in_electron_masses": {"300 K": [3.4, 3.4, 3.3, 2.4], "600 K": [2.7, 2.7, 2.6, 2.2], "900 K": [2.3, 2.3, 2.2, 1.9]}, "highest_power_factor_over_relaxation_time_1e10_W_per_m_K2_s": {"300 K": 38, "600 K": 70, "900 K": 92}, "doping_at_that_power_factor_per_cm3": {"300 K": 3e+20, "600 K": 5e+20, "900 K": 7e+20}, "seebeck_coefficient_at_that_power_factor_microvolt_per_K": {"300 K": 170, "600 K": 175, "900 K": 178}, "gap_of_these_bands_eV": 1.2}, "ground_state": {"method": "r²SCAN", "program": "dft", "energy_above_hull_meV_per_atom": 88, "magnetic_order": "none"}, "notes_on_the_results": {"notes": ["The undoped crystal's own electrons and holes change the coefficient by 10 μV/K or more up to 10¹⁸ per cm³ at 900 K, and the second set's often at heavier doping and lower temperature too. Those values hang on the gap, and on giving electrons and holes the same relaxation time. r²SCAN usually makes a gap too narrow. HSE06 gives these bands a gap of 1.60 eV.", "The bands have a gap of 1.20 eV, against a gap of 1.22 eV without spin–orbit coupling.", "Within 0.3 eV of their top, the valence bands have maxima at a point near k = (0.19, 0.19, 0.23) (4 valleys). Here k is in the reciprocal axes of the conventional cell. Valleys with a barrier of under 15 meV between them count as one. Where two bands cross, the interpolation can make the crossing look like a valley.", "The sums count the calculated bands' states within 1.2 eV of the band edges, with BoltzTraP2's limit on the Fermi function's argument (fd._FD_XMAX) set to 60. For the second set, our script finds the mean squared velocity at each energy in bins of 0.005 meV, on up to eight randomly shifted k-meshes.", "BoltzTraP2 interpolated the bands from 1,323 k-points that symmetry leaves distinct, and misses further points near the edges by about 1 meV. The crystal's lattice planes lie up to 9.5 Å apart, so each k-point near a band edge was put on a line of 16 across the zone, at right angles to those planes. As a check, the sums were repeated with lines of half as many, and with a Fourier series that is smoother from one line to the next, each time with other random shifts. That changes the given tables of Seebeck coefficients and conductivities by 1% or less, with a coefficient's size taken as at least 86 μV/K and at most 500.", "The undoped values hang on the gap, and the coefficient above all on the assumption that electrons and holes have the same relaxation time. At 600 K they hold only for a perfect crystal, since a real one's defects can outnumber so few carriers. At 300 K so few carriers cross the gap that they aren't given.", "The values without an axis are for grains of all orientations side by side. It can conduct under 5% as well along c as it does at best, so the coefficient there is of little use, and a few carriers of the other sign can set it."]}, "run_times": {"this_property": ["r²SCAN+SOC single point with band energies, 3 runs (8 atoms, 64 k-points): from 5 s (bands at 40 k-points) to 52 s (bands at 260 k-points) on 16 vCPUs, summing to 83 s.", "r²SCAN+SOC single point with band energies, 4 runs (8 atoms, 64 k-points): from 90 s to 5.0 min (both of those: bands at 226 k-points) on 4 vCPUs (Intel Xeon), summing to 11 min.", "BoltzTraP2, band interpolation and Boltzmann transport, 3 runs (8 atoms, 6 bands): from 17 s (692 irreducible k-points) to 27 s (1,323 irreducible k-points) on 4 vCPUs (AMD EPYC), summing to 63 s.", "BoltzTraP2, band interpolation and search for valleys (8 atoms, 6 bands, 427 irreducible k-points): 4 s on 4 vCPUs (AMD EPYC).", "Together these used 70 vCPU-minutes."]}}